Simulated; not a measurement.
{"formula": "In3VO7", "space_group": "Cmcm", "property": "Seebeck coefficient against doping and temperature", "of": {"carriers": "holes"}, "method": {"name": "Boltzmann equation at a constant relaxation time, on HSE06's bands with spin–orbit coupling, as our own script fitted them to its levels and r²SCAN's", "program": "The DFT code and BoltzTraP2 26.3.1", "known_error": "In our only tests with gaps over 1 eV in r²SCAN, on three oxides and TiCoSb, whose gaps reach 2.2 eV, it fell short of all 14 measured coefficients, typically by a third."}, "notes": ["BoltzTraP2 interpolated the bands from 192 k-points that symmetry leaves distinct, and misses further points near the edges by about 3 meV.", "Each mass is that of one parabolic band with as many holes and the same conductivity or Seebeck coefficient.", "The values without an axis are for grains of all orientations side by side.", "While one sign of carrier conducts, the coefficient depends on how the relaxation time changes with energy, and not on its length. The second set of values has scattering in proportion to the density of states, which in doped crystals missed measurements by more, nearly always falling short, and sometimes had the wrong sign.", "Doping only moves the Fermi level in the static crystal's bands, which is crude at 10²¹ per cm³. Phonon drag and polarons are left out, and whether the crystal can be so doped or so heated isn't calculated.", "The remaining notes are on the crystal's structure and ground state.", "The gap in r²SCAN is typically 20 to 30% too narrow, by our tests."], "caution": "Some of these results are doubtful; see the notes after them.", "values": {"net_doping_per_cm3": [1e+18, 1e+19, 1e+20, 1e+21], "seebeck_coefficient_microvolt_per_K": {"300 K": [615, 419, 239, 126], "600 K": [764, 566, 370, 192], "900 K": [820, 622, 424, 232]}, "seebeck_coefficient_with_scattering_by_density_of_states_microvolt_per_K": {"300 K": [514, 318, 132, -1], "600 K": [647, 449, 254, 83], "900 K": [724, 526, 329, 145]}, "seebeck_coefficient_by_axis_microvolt_per_K": {"a": {"300 K": [619, 423, 244, 130], "600 K": [770, 571, 376, 197], "900 K": [822, 624, 426, 233]}, "b": {"300 K": [613, 416, 233, 118], "600 K": [757, 559, 364, 187], "900 K": [817, 619, 421, 230]}, "c": {"300 K": [612, 416, 236, 125], "600 K": [759, 561, 366, 187], "900 K": [818, 620, 422, 231]}}, "conductivity_over_relaxation_time_1e18_per_ohm_m_s": {"300 K": [0.02, 0.19, 1.8, 12], "600 K": [0.011, 0.11, 1.1, 9.0], "900 K": [0.0076, 0.076, 0.76, 6.9]}, "conductivity_over_relaxation_time_by_axis_1e18_per_ohm_m_s": {"a": {"300 K": [0.026, 0.26, 2.4, 17], "600 K": [0.015, 0.15, 1.5, 13], "900 K": [0.011, 0.11, 1.1, 10]}, "b": {"300 K": [0.013, 0.12, 1.2, 7.3], "600 K": [0.0066, 0.066, 0.64, 5.3], "900 K": [0.0046, 0.046, 0.45, 4.1]}, "c": {"300 K": [0.02, 0.2, 1.8, 12], "600 K": [0.011, 0.11, 1.0, 8.7], "900 K": [0.0073, 0.073, 0.73, 6.6]}}, "fermi_level_below_the_valence_band_top_eV": {"300 K": [-0.12, -0.05, 0.01, 0.1], "600 K": [-0.32, -0.2, -0.08, 0.05], "900 K": [-0.56, -0.38, -0.2, -0.01]}, "conductivity_mass_in_electron_masses": {"300 K": [1.4, 1.5, 1.6, 2.3], "600 K": [2.6, 2.6, 2.7, 3.1], "900 K": [3.7, 3.7, 3.7, 4.1]}, "seebeck_mass_in_electron_masses": {"300 K": [2.6, 2.6, 2.9, 4.8], "600 K": [4.0, 4.1, 4.1, 4.5], "900 K": [4.2, 4.2, 4.2, 4.2]}, "highest_power_factor_over_relaxation_time_1e10_W_per_m_K2_s": {"300 K": 19, "600 K": 33, "900 K": 37}, "doping_at_that_power_factor_per_cm3": {"300 K": 1e+21, "600 K": 1e+21, "900 K": 1e+21}, "seebeck_coefficient_at_that_power_factor_microvolt_per_K": {"300 K": 126, "600 K": 192, "900 K": 232}, "gap_of_these_bands_eV": 2.66}, "structure": {"cell": {"a": 10.263, "b": 7.384, "c": 6.953}, "sites": [["In", "4c", 0, 0.4403, 0.25], ["In", "8d", 0.25, 0.25, 0], ["V", "4c", 0, 0.9779, 0.25], ["O", "4a", 0, 0, 0], ["O", "8e", 0.3652, 0, 0], ["O", "8g", 0.1268, 0.1952, 0.25], ["O", "8g", 0.1326, 0.8257, 0.25]], "relaxed_in": "r²SCAN", "starting_structure": "a calculated one from the Alexandria database"}, "ground_state": {"method": "r²SCAN", "program": "dft", "energy_above_hull_meV_per_atom": 66, "magnetic_order": "none"}, "notes_on_the_results": {"notes": ["The bands are r²SCAN's, corrected by a fit to HSE06's own levels at 50 k-points. Near the edges the fit misses a point that is left out of it by about 8 meV, on average.", "The bands have a gap of 2.66 eV, against a gap of 1.73 eV in r²SCAN with spin–orbit coupling.", "Within 0.3 eV of their top, the valence bands have maxima at a point near k = (0, 0, 0.43) (2 valleys), at the zone-boundary point k = (0, 0, 0.5) (one valley, 0.02 eV lower), at a point near k = (0.02, 0.38, 0) (2 valleys, 0.13 eV lower), at the zone-boundary point k = (1, 0, 0) (one valley, 0.14 eV lower) and further off at other points. Here k is in the reciprocal axes of the conventional cell. Valleys with a barrier of under 15 meV between them count as one.", "The highest power factor is sought among the dopings of 10¹⁷ to 10²¹ per cm³ that give the coefficient the carriers' own sign, and leave the Fermi level within 0.5 eV of the gap. At 300, 600 and 900 K it is still rising at one of those limits."]}, "run_times": {"this_property": ["r²SCAN+SOC single point with band energies, 7 runs (22 atoms, 36 k-points): from 14 s (bands at 13 k-points) to 40 s (bands at 81 k-points) on 16 vCPUs (AMD EPYC), summing to 2.7 min.", "Gaussian-process model of a hybrid's correction to the bands, 4 runs: 2 to 3 s each on 4 vCPUs (AMD EPYC), summing to 9 s.", "HSE06+SOC single point with band energies, 7 runs (22 atoms, 3×3×3 k-mesh, bands at 6 k-points, light settings): 68 to 85 s each on 32 vCPUs (AMD EPYC), summing to 9.0 min.", "BoltzTraP2, band interpolation and Boltzmann transport (22 atoms, 16 bands, 192 irreducible k-points): 5 s on 4 vCPUs (AMD EPYC).", "BoltzTraP2, band interpolation and search for valleys (22 atoms, 16 bands, 192 irreducible k-points): 2 s on 4 vCPUs (AMD EPYC).", "Together these used 5.5 vCPU-hours."]}}